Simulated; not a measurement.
{"formula": "CaAuAl", "space_group": "P-62m", "property": "electric field gradients and quadrupole couplings", "method": {"name": "r²SCAN", "program": "dft", "known_error": "These runs use's own PAW data, which differ from the ground state's."}, "notes": ["The gradients are for atoms at rest. Vzz is the tensor's principal value of largest size. A coupling is the size of eQVzz/h, for the isotope's tabulated quadrupole moment Q (Stone, IAEA, INDC(NDS)-0833, 2021). A site's number counts its element's sites in the structure's order.", "Spin–orbit coupling is left out, which can move the gradients at and beside Au. In our tests it moved some heavy elements' by next to nothing, and Bi's in Bi₂Se₃ by over half."], "caution": "Some of these results are doubtful; see the notes after them.", "values": {"sites": {"Ca": {"Vzz_1e21_V_per_m2": -1.07, "asymmetry": 0.45, "isotope": "43Ca", "quadrupole_coupling_size_MHz": 1.06, "highest_NQR_line_MHz": 0.221}, "Au1": {"Vzz_1e21_V_per_m2": -24.0, "asymmetry": 0.0, "Vzz_axis": "along c", "isotope": "197Au", "quadrupole_coupling_size_MHz": 318, "highest_NQR_line_MHz": 159}, "Au2": {"Vzz_1e21_V_per_m2": 33.5, "asymmetry": 0.0, "Vzz_axis": "along c", "isotope": "197Au", "quadrupole_coupling_size_MHz": 444, "highest_NQR_line_MHz": 222}, "Al": {"Vzz_1e21_V_per_m2": -0.57, "asymmetry": 0.19, "isotope": "27Al", "quadrupole_coupling_size_MHz": 2.01, "highest_NQR_line_MHz": 0.599}}}, "structure": {"cell": {"a": 7.189, "c": 4.279}, "sites": [["Ca", "3f", 0.4169, 0, 0], ["Au", "1a", 0, 0, 0], ["Au", "2d", "1/3", "2/3", 0.5], ["Al", "3g", 0.7666, 0, 0.5]], "relaxed_in": "r²SCAN", "starting_structure": "a calculated one from the Open Quantum Materials Database"}, "ground_state": {"method": "r²SCAN", "program": "dft", "energy_above_hull_meV_per_atom": 53, "magnetic_order": "none"}, "notes_on_the_results": {"notes": ["By Löwdin's projections in the DFT code, Au1's d orbitals hold 9.54 electrons, and dxy + dx²−y² − (dxz + dyz)/2 − dz² is +0.07, with z along the axis of Vzz; Au2's d orbitals hold 9.63 electrons, and dxy + dx²−y² − (dxz + dyz)/2 − dz² is 0.00, with z along the axis of Vzz. These counts move charge from anions to cations, so they compare only between sites with like neighbours, and to about 0.03 electron. A positive imbalance makes Vzz more positive, but uneven p orbitals, which aren't counted, often outweigh it.", "The gradient at Au1 and Au2 is less sure than the known error says. Those of linear gold(I) were 11 to 38% too small, and those of square-planar gold(III) up to 1.9 mm/s off, most of all where the measured one is near zero.", "At Ca and Al, a coarser mesh of k-points may change the gradient by up to a quarter, or by 0.04 × 10²¹ V/m² where it is small.", "The remaining notes are on the crystal's structure and ground state.", "The crystal lies 53 meV per atom above another structure of this formula, one from the Materials Project in space group Pnma."]}, "run_times": {"this_property": ["r²SCAN single point with electric field gradients (9 atoms, 2,736 k-points): 72 s on 4 vCPUs (Intel Xeon).", "r²SCAN single point with electric field gradients on a coarser k-mesh as a check (9 atoms, 1,215 k-points): 28 s on 4 vCPUs (Intel Xeon).", "r²SCAN single point (9 atoms, 588 k-points): 29 s on 4 vCPUs (Intel Xeon).", "Together these used 8.6 vCPU-minutes."]}}